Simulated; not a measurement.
{"formula": "MgFeAl9", "space_group": "P6_3/mmc", "property": "relaxed structure and formation energy", "method": {"name": "r²SCAN", "program": "dft", "known_error": "On magnetic metals in our tests, it missed measured formation enthalpies by 0.08 eV per atom and volumes by 2% on average. Its competing phases and elements may have used any of our builds. Put on one zero, their energies agreed within 0.13 meV per atom in nine of ten, but about one magnetic run in fifty ended in another state."}, "notes": ["A learned potential took the relaxation's first steps, and DFT finished it. No distortion of lower symmetry was looked for, except any that an order of spins or orbitals brings, so the crystal may be unstable against one.", "The hull is built from a list of measured and predicted phases of these elements, in the same method. Most of those were relaxed by a learned potential and then loosely by DFT, which in a few left the potential's cell as it was.", "In our tests the cohesive energies of 22 transition metals missed by 0.4 eV per atom on average, and a compound carries its elements' errors in proportion.", "The states at the Fermi level are averaged over about 0.1 eV.", "A label such as Al1 counts that element's sites, in the structure's order.", "The formation energy is relative to hcp Mg, ferromagnetic bcc Fe and fcc Al.", "Our list of phases has no other structure of this formula, so none was compared.", "r²SCAN puts the magnetic metals Cr, Fe and Co too low in energy beside many of their compounds, so one that has been made can seem unstable, most of all where that element is among its competing phases. In our tests, the formation energies of CoSb, Co₂P, Zr₂Co, HfCo₂, FeGe, FeSi and Cr₃Si lay about 0.1 to 0.2 eV per atom above measured ones, but those of Pt's alloys with Cr or Fe (CrPt₃, FePt, FePt₃ and Fe₃Pt) lay about as far below.", "r²SCAN can give a metal moments that are too large, or that the real one lacks, and can choose the wrong order."], "caution": "Some of these results are doubtful; see the notes after them.", "structure": {"cell": {"a": 7.409, "c": 7.943}, "sites": [["Mg", "2b", 0, 0, 0.25], ["Fe", "2c", "1/3", "2/3", 0.25], ["Al", "6h", 0.5267, 0.0534, 0.25], ["Al", "12k", 0.2061, 0.4122, 0.0293]], "relaxed_in": "r²SCAN", "before_relaxation": {"source": "a guess, made by putting other elements into a known structure and scaling its cell", "space_group": "P6_3/mmc", "cell": {"a": 7.381, "c": 7.768}, "sites": [["Mg", "2b", 0, 0, 0.25], ["Fe", "2c", "1/3", "2/3", 0.25], ["Al", "6h", 0.5234, 0.0468, 0.25], ["Al", "12k", 0.2086, 0.4172, 0.017]]}}, "values": {"formation_energy_eV_per_atom": 0.001, "energy_above_hull_meV_per_atom": 90, "cohesive_energy_eV_per_atom": 3.52, "band_gap_eV": 0.0, "states_at_fermi_level_per_eV_per_atom": 0.42, "unenhanced_sommerfeld_coefficient_mJ_per_K2_per_mol_of_atoms": 1.0, "density_g_per_cm3": 2.84, "volume_Å3_per_atom": 17.16, "magnetic_order": "antiferromagnetic", "kind_of_order_is_decided_in_this_method": true, "net_moment_μB_per_formula_unit": 0.0, "dimensions_of_bonding": 3, "is_polar": false, "nearest_neighbours_Å": {"Fe–Al": 2.4, "Mg–Al": 3.17}, "neighbours": {"Mg": "12 Al (6 at 3.17 and 6 at 3.45 Å)", "Fe": "9 Al (6 at 2.40 and 3 at 2.48 Å) [tricapped trigonal prism]", "Al1": "1 Fe at 2.48 Å and 10 Al (4 at 2.80, 4 at 2.81 and 2 at 3.11 Å)", "Al2": "1 Fe at 2.40 Å, 8 Al at 2.68 to 2.83 Å and 2 Mg at 3.17 and 3.45 Å"}, "shortest_distances_of_other_pairs_Å": {"Mg–Mg": 3.97}, "lowest_mixture_of_other_formulas": [{"formula": "Fe4Al13", "space_group": "C2/m", "share_of_atoms": 0.386, "formation_energy_eV_per_atom": -0.221, "structure_is_from": "the Materials Project"}, {"formula": "Al", "share_of_atoms": 0.341}, {"formula": "MgAl2", "space_group": "P6_3/mmc", "share_of_atoms": 0.273, "formation_energy_eV_per_atom": -0.012, "structure_is_from": "the Materials Project"}], "energy_above_that_mixture_meV_per_atom": 90}, "notes_on_the_results": {"notes": ["In a separate calculation of its elastic constants at 0 K, a strain lowered the structure's energy, so it came out mechanically unstable. These values are for it undistorted."]}, "run_times": {"relaxation_and_ground_state": ["The learned potential PET-OMat, first guess at the structure, which DFT may not use (22 atoms): 11 s on 4 vCPUs (AMD EPYC).", "r²SCAN single point, 3 runs (22 atoms): from 11 s (5×5×5 k-mesh, light settings) to 15 s (3×3×3 k-mesh, spin-polarised) on 4 vCPUs (AMD EPYC), summing to 37 s.", "r²SCAN single point, 4 runs (spin-polarised, light settings): from 7 s (22 atoms, 5×5×5 k-mesh) to 23 s (44 atoms, 90 k-points) on 16 vCPUs (AMD EPYC), summing to 49 s.", "r²SCAN relaxation, 7 runs (22 atoms): from 10 s (5×5×5 k-mesh, 6 steps) to 40 s (7×7×7 k-mesh, spin-polarised, 5 steps) on 16 vCPUs (AMD EPYC), summing to 2.6 min.", "r²SCAN single point with band energies (22 atoms, 7×7×7 k-mesh, bands at 80 k-points, spin-polarised): 32 s on 16 vCPUs (AMD EPYC).", "Together these used 67 vCPU-minutes."]}}